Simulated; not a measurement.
{"formula": "CaCdO2", "space_group": "P4/mmm", "property": "effective masses", "method": {"name": "r²SCAN without spin–orbit coupling or phonons, as the bare bands' conductivity masses, averaged over each edge's carriers at 300 K", "program": "The DFT code and BoltzTraP2 26.3.1"}, "notes": ["A carrier's mass is the harmonic mean over directions.", "The distance to the next band is the least at one k-point, among the states within 0.1 eV of the edge.", "The remaining notes are on the crystal's structure and ground state.", "The gap of an oxide of Zn, Cd, In or tetravalent Sn in r²SCAN is often half the real one."], "caution": "Some of these results are doubtful; see the notes after them.", "values": {"electron_mass_mₑ": 0.22, "electron_masses_by_direction_mₑ": {"in the ab plane": 0.22, "along c": 0.21}, "electron_density_of_states_mass_mₑ": 0.21, "effective_density_of_conduction_states_at_300_K_per_cm3": 2.5e+18, "conduction_bottom_at": "Γ", "distance_to_the_next_conduction_band_eV": 3.65, "hole_mass_mₑ": 0.89, "hole_masses_by_direction_mₑ": {"in the ab plane": 1.7, "along c": 0.46}, "hole_density_of_states_mass_mₑ": 2.9, "effective_density_of_valence_states_at_300_K_per_cm3": 1.2e+20, "valence_top_at": "R", "distance_to_the_next_valence_band_eV": 0.15}, "structure": {"cell": {"a": 3.358, "c": 4.737}, "sites": [["Ca", "1a", 0, 0, 0], ["Cd", "1d", 0.5, 0.5, 0.5], ["O", "1b", 0, 0, 0.5], ["O", "1c", 0.5, 0.5, 0]], "relaxed_in": "r²SCAN", "starting_structure": "a calculated one from the Materials Project"}, "ground_state": {"method": "r²SCAN", "program": "dft", "energy_above_hull_meV_per_atom": 2, "magnetic_order": "none"}, "notes_on_the_results": {"notes": ["The gap of these bands, 1.01 eV, is well under HSE06's with spin–orbit coupling, 1.78, so a light band's mass is probably too light."], "on_the_method": {"known_error": "These bands' gap is far from HSE06's, which our tests don't cover, and a light band's mass can then be off by a factor of two or more."}}, "run_times": {"this_property": ["r²SCAN single point with band energies, 6 runs (4 atoms, 245 k-points): from 4 s (bands at 100 k-points) to 5 s (bands at 320 k-points) on 4 vCPUs (AMD EPYC), summing to 25 s.", "BoltzTraP2, band interpolation and Boltzmann transport (4 atoms, 3 bands, 689 irreducible k-points): 45 s on 4 vCPUs (Intel Xeon).", "Together these used 4.7 vCPU-minutes."]}}